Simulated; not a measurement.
{"formula": "Ba3ScSn2O9", "space_group": "P-3m1", "property": "magnetocrystalline anisotropy and orbital moments", "method": {"name": "r²SCAN with spin–orbit coupling, by second variation with a local stand-in for r²SCAN's exchange–correlation kernel in the spins' response", "program": "dft", "known_error": "On 20 ferromagnetic metals in our tests, given their measured structures and orders, it had the measured easy direction for 15 and the anisotropy constant within a factor of two for 10, but another order can reverse its sign."}, "notes": ["These values belong to the calculated collinear order, which may well not be the real one, and another order would have others.", "The finest k-mesh has 1,944 points, with 123 empty bands and a smearing of 0.1 eV.", "An element's sites are numbered as they come in the structure.", "The remaining notes are on the crystal's structure and ground state.", "r²SCAN can give a metal moments that are too large, or that the real one lacks, and can choose the wrong order."], "caution": "The crystal's structure or ground state is in some doubt; see the notes after the results.", "structure": {"cell": {"a": 5.869, "c": 7.194}, "sites": [["Ba", "1a", 0, 0, 0], ["Ba", "2d", "1/3", "2/3", 0.3361], ["Sc", "1b", 0, 0, 0.5], ["Sn", "2d", "1/3", "2/3", 0.8329], ["O", "3e", 0.5, 0, 0], ["O", "6i", 0.1681, 0.8319, 0.6693]], "relaxed_in": "r²SCAN", "starting_structure": "a calculated one from the Alexandria database"}, "values": {"anisotropy_constant_MJ_per_m3": null}, "ground_state": {"method": "r²SCAN", "program": "dft", "energy_above_hull_meV_per_atom": 14, "magnetic_order": "ferromagnetic", "kind_of_order_is_decided_in_this_method": false}, "notes_on_the_results": {"notes": ["None of the figures below is given as a value, since it is an oxide or a halide that comes out as a metal, which is often false and then spoils the anisotropy.", "Spin–orbit coupling is added to the collinear state by second variation. In r²SCAN the spin moments within atomic spheres are O1 0.07, O2 0.13 μB. The net spin moment gives μ₀M = 0.05 T.", "The easy axis comes out as c. Spins at right angles to it, along a, cost 0.0120 meV per magnetic atom more, so K = 0.081 MJ/m³, to within about 0.003 from the k-points and their smearing.", "Orbital moments within atomic spheres, in second variation, with the spins along c and then along a, and positive where parallel to the atom's spin: O2 0.003 and 0.002 μB.", "The remaining notes are on the crystal's structure and ground state.", "The magnetic order is undecided, since the lowest states are too close to rank with confidence.", "The ground state's Fermi level lies about 0.2 eV below a gap of about 3.4 eV, with 1 hole between them for every 15 atoms. The crystal's carriers and moments are those of holes in its anions' p bands. A functional without exact exchange spreads such holes too far, and so can a hybrid on the same symmetric structure. A real crystal would probably trap them, on single anions or in bonds between two, and not be a magnetic metal."]}, "run_times": {"this_property": ["r²SCAN single point with force-theorem magnetic anisotropy, 2 runs (15 atoms, 243 k-points, spin-polarised): 36 s and 94 s (1,944-point k-mesh for the non-self-consistent bands) on 16 vCPUs (AMD EPYC).", "pymatgen, Ewald sums of magnetic dipoles: 1 s on 4 vCPUs (AMD EPYC).", "Together these used 35 vCPU-minutes."]}}